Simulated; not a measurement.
{"formula": "Ti5Si3C", "space_group": "P6_3/mcm", "property": "orbital make-up of the electronic states", "method": {"name": "r²SCAN, with Löwdin's projections of the states", "program": "our DFT code", "known_error": "In our tests on 61 crystals, our DFT code and VASP agreed within 0.05 eV on a centre and 1 point on a share nine times in ten, but another choice of orbitals often changes a share by 10 to 60% of itself, and typically moves a centre by 0.1 eV, or by 0.3 for an early metal's d and 0.7 for a metal's p."}, "notes": ["Our DFT code projects the states on free atoms' orbitals, made orthogonal by Löwdin's method, and our own script averages over energy, so counts and shares are approximate.", "A shell's centre is the mean energy of the middle 80% of its filled states, over all its element's atoms, and its marks are the means around their 10% and 90% points. Its count includes its share of the bonds, so a formally empty shell has one too.", "Energies are from the Fermi level, and states are counted down to −17 eV. A shell may have gaps between its marks, so its centre is a mean and needn't be a level. Weight in a distant band can pull a mark far out, and the centre too.", "Densities of states are of both spins, and are converged to about 5%, except beside narrow peaks and in dips. Those at the Fermi level are averaged over about 0.1 eV, so beside a steep edge they take in its tail.", "The rest of the states lies in shells that aren't named, such as most elements' outer s, or in no orbital, as between the atoms. Most metals' empty p shells aren't projected on, so their neighbours' counts and shares take in part of that weight."], "structure": {"cell": {"a": 7.448, "c": 5.16}, "sites": [["Ti", "4d", "1/3", "2/3", 0], ["Ti", "6g", 0.2312, 0, 0.25], ["Si", "6g", 0.5932, 0, 0.25], ["C", "2b", 0, 0, 0]], "relaxed_in": "r²SCAN", "starting_structure": "a calculated one from the Materials Project"}, "values": {"filled_shells": {"Ti 3d": {"electrons_per_atom": 3.0, "centre_eV": -1.97, "lower_mark_eV": -5.7, "upper_mark_eV": -0.3}, "Si 3p": {"electrons_per_atom": 3.1, "centre_eV": -2.99, "lower_mark_eV": -5.7, "upper_mark_eV": -1.2}, "C 2p": {"electrons_per_atom": 3.3, "centre_eV": -3.52, "lower_mark_eV": -5.4, "upper_mark_eV": -1.6}}, "states_at_the_fermi_level_per_eV_per_atom": 0.57, "mean_states_per_eV_per_atom_in_ranges_from_the_fermi_level": {"−1.5 to 0 eV": 0.67, "−0.3 to 0 eV": 0.67, "0 to 0.3 eV": 0.45, "0 to 1.5 eV": 0.52}, "shares_at_the_fermi_level_percent": {"Ti 3d": 84, "Si 3p": 6, "C 2p": 4, "the rest": 6}, "states_at_the_fermi_level_per_eV_per_atom_of_its_element": {"Ti 3d": 0.86, "Si 3p": 0.11, "C 2p": 0.18}}, "ground_state": {"method": "r²SCAN", "program": "our DFT code", "energy_above_hull_meV_per_atom": 0, "magnetic_order": "none"}, "notes_on_the_results": {"notes": ["Within 1.5 eV of the Fermi level the density of states, per eV and atom and averaged over about 0.1 eV, is highest (0.98) at −1.20 eV. It stays above half of that from −1.38 to +0.13 eV. Within 1.5 eV of the Fermi level it is lowest (0.30) at +0.45 eV."]}, "run_times": {"this_property": ["Our DFT code, r²SCAN single point with density of states (18 atoms, 252 k-points, 1,300-point k-mesh for the density of states): 13 s on 16 vCPUs (AMD EPYC)."]}}